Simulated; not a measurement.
{"material": "amorphous SiO₂/largely crystalline HfO₂ with an oxide layer of 75% Ga and 25% Ge", "family": "dipole layers between amorphous silica and largely crystalline hafnia", "design": {"dopant": "Ge", "codopant": "Ga", "share": 75}, "added_cations_1e14_per_cm2": {"Ga": 5.44, "Ge": 1.81}, "method": "Learned potentials made this structure. NEP89 quenched the two films, and PET-MAD relaxed them, and then, with every mass set to 25 u, melted the middle of the stack at 5000 K, held it at 3200 K for 4.5 ps, cooled it to 1400 K in 9 ps and then to 100 K, and relaxed it. r²SCAN at 500 eV (PAW, Γ point, dipole correction) then relaxed it for up to 12 steps, towards 0.12 eV/Å. Atoms tagged 0 stayed where the potentials put them, and those tagged 2 moved as one body. The undoped stacks' and crystalline oxides' values were calculated beforehand in the DFT code, with the same PAW files. A threshold shift is the vacuum step of a blank, which is the same stack with a layer of HfO₂, less this stack's.", "check_against_measurements": "This method missed its check: for six elements, differences between mean shifts were 0.32 V off, where 0.25 was allowed and predicting no change gives 0.44. That supports a large change's direction, and not its size. The other quantities are unchecked. No measured shift was compared for Ga. No measured shift was compared for Ge.", "limits": "There is no silicon channel, gate metal or fixed charge, and the layer was put at the interface by hand. The potentials have no explicit long-range electrostatics. PET-MAD's energies favour large dipoles more than r²SCAN's do, so it probably exaggerates differences between layers. The slab's free faces can set its gap. The melt's height is fixed by an assumed volume for each oxide, which the added thickness mostly repeats.", "note": "This is one small glass. Its step scatters from glass to glass by 0.6 to 1.2 V, depending on the layer, so only the mean of many is a prediction. A state's shares are as the DFT code divides it among the atoms, and another division would give other shares.", "zero_of_the_shifts": "The blank only adds HfO₂ to HfO₂, which should shift nothing, yet its vacuum step lies 0.26 ± 0.05 V from that of the stack with no layer, for an unknown cause. So the zero of these shifts is unsure by about that much, and those from the blank were mostly more negative than the measured ones.", "threshold_shift_of_all_cells_V": {"mean": 0.175, "standard_error": 0.072, "cells": 128, "mean_from_the_stack_with_no_layer": 0.44}, "r2SCAN": {"vacuum_step_hafnia_less_silica_eV": -1.522, "slab_gap_eV": 3.957, "highest_filled_state_shares": {"O": 0.95, "Si": 0.0, "Hf": 0.04, "Ga": 0.01, "Ge": 0.0}, "lowest_empty_state_shares": {"O": 0.55, "Si": 0.01, "Hf": 0.25, "Ga": 0.1, "Ge": 0.09}, "threshold_shift_V": -0.139, "largest_force_left_eV_per_angstrom": 0.109, "dopants": {"Ga": {"effective_coordination_number": 4.12, "oxygen_bond_angstrom": 1.885, "share_of_its_oxygens_on_Si": 0.18, "share_of_its_oxygens_on_Hf": 0.86}, "Ge": {"effective_coordination_number": 4.28, "oxygen_bond_angstrom": 1.806, "share_of_its_oxygens_on_Si": 0.11, "share_of_its_oxygens_on_Hf": 0.78}}, "Si_O_Si_bridges": 45, "oxygens_on_one_Si": 6, "O_O_bonds": 0}, "structure_from_the_learned_potentials": {"cell_angstrom": [10.5, 10.5, 29.0], "elements": "O O O O O O Si O O O O Si O Si O O O O O O Si Si O O O Si O O Si Si O O Si O O O Si Si O O O Si O Si O Si O O O O O Si Si Si O O Si Si O Si O Si O Si O O O Si O O O Si O Hf Hf O O Hf O Hf Hf O O Hf O O Hf O O O O O Hf Hf Hf O O O O O O Hf O Hf O O O Hf O Hf O Hf Hf Hf O O Hf O O O O O O Hf O O O O O O O O Hf O O O Hf Hf O O Hf Hf O O Ga Ga Ge Ga O Ge O Ga O O O O Ga O O O Ga O O O O", "tags": "011100101001001010101011100101000010110010110100011001110010010011011101122211221122222221111111222122221222111221111121211112221121122121222111111111111111111111111", "positions_angstrom": [[5.513, 0.102, 5.657], [9.503, 0.762, 9.965], [10.333, 6.76, 12.064], [6.147, 6.772, 10.372], [1.048, 9.253, 6.421], [4.401, 6.578, 8.546], [4.309, 3.652, 9.775], [0.268, 1.223, 5.616], [5.731, 1.075, 12.826], [9.171, 1.807, 7.602], [7.974, 6.078, 5.488], [4.604, 2.108, 12.413], [6.774, 4.021, 6.466], [9.333, 6.546, 8.23], [8.148, 0.411, 12.305], [2.059, 8.61, 8.734], [8.912, 8.89, 10.839], [5.366, 3.629, 8.548], [9.17, 6.549, 9.838], [2.837, 3.448, 9.108], [5.146, 7.67, 9.462], [8.251, 4.642, 6.267], [4.342, 4.989, 10.708], [6.723, 6.739, 14.78], [7.854, 7.046, 12.369], [6.03, 10.327, 8.671], [4.247, 4.987, 6.503], [6.829, 0.053, 10.089], [10.263, 1.562, 8.755], [2.559, 8.798, 10.259], [8.074, 7.434, 7.675], [4.642, 2.486, 6.249], [9.298, 1.867, 5.982], [9.106, 3.44, 5.545], [0.603, 0.766, 12.84], [2.879, 0.58, 6.156], [6.921, 0.116, 13.346], [1.294, 6.219, 11.587], [4.71, 0.629, 8.131], [7.489, 8.835, 5.561], [4.367, 3.221, 13.595], [4.408, 0.924, 6.541], [1.998, 7.557, 11.081], [1.824, 0.991, 11.867], [7.22, 0.104, 7.618], [5.525, 5.759, 11.527], [5.75, 8.758, 8.434], [9.016, 5.047, 7.656], [2.831, 7.26, 6.6], [1.723, 2.419, 11.137], [2.138, 10.237, 10.886], [1.318, 0.357, 6.537], [1.547, 7.996, 7.327], [1.475, 3.54, 10.005], [2.18, 5.57, 12.774], [1.194, 5.058, 10.454], [7.268, 7.373, 6.242], [4.265, 6.544, 6.924], [6.465, 9.07, 13.253], [5.257, 3.793, 6.935], [1.049, 0.831, 8.073], [6.604, 7.476, 13.334], [5.643, 7.14, 6.281], [7.098, 10.354, 6.006], [4.638, 2.455, 10.851], [4.169, 8.618, 10.355], [0.276, 7.023, 7.61], [8.351, 10.415, 10.76], [5.179, 6.853, 12.719], [0.188, 3.044, 9.204], [8.124, 0.929, 5.344], [9.024, 7.322, 11.273], [5.636, 1.973, 19.04], [0.43, 1.844, 23.225], [0.43, 7.099, 23.223], [5.683, 2.997, 23.647], [1.422, 8.467, 17.113], [5.735, 3.185, 17.343], [9.184, 8.248, 23.648], [9.181, 9.684, 22.12], [10.489, 0.978, 19.587], [9.428, 9.71, 19.981], [2.175, 8.246, 23.65], [7.43, 7.1, 23.228], [7.43, 0.594, 21.639], [3.929, 0.594, 21.637], [2.18, 4.433, 22.127], [5.681, 8.248, 23.656], [9.181, 5.806, 23.597], [5.682, 4.892, 20.038], [5.753, 10.174, 20.052], [2.216, 7.029, 19.709], [5.811, 6.948, 16.672], [1.048, 10.255, 16.173], [8.579, 8.71, 18.436], [9.125, 5.32, 16.414], [7.434, 3.321, 21.832], [3.93, 5.846, 21.642], [0.433, 5.837, 21.644], [5.572, 8.813, 16.253], [0.432, 3.311, 21.834], [3.93, 7.097, 23.228], [5.677, 0.556, 23.594], [2.179, 9.682, 22.118], [6.434, 3.788, 15.381], [0.43, 8.561, 21.825], [2.183, 5.804, 23.598], [5.682, 4.437, 22.122], [0.866, 6.3, 14.955], [3.62, 0.781, 19.568], [8.648, 1.759, 19.672], [5.68, 9.685, 22.124], [9.184, 4.435, 22.126], [7.472, 5.605, 19.404], [9.151, 8.465, 16.592], [9.235, 4.747, 19.937], [3.791, 5.588, 19.5], [9.81, 7.044, 18.706], [2.178, 2.993, 23.655], [2.99, 10.412, 15.296], [3.931, 3.32, 21.837], [2.319, 9.729, 20.006], [2.18, 4.496, 20.038], [10.394, 6.8, 16.589], [7.661, 2.508, 17.204], [9.179, 0.554, 23.592], [3.931, 8.568, 21.839], [0.43, 0.587, 21.64], [6.62, 5.066, 17.655], [7.516, 10.451, 18.028], [7.429, 5.847, 21.644], [3.624, 10.034, 17.976], [8.473, 0.779, 16.302], [9.181, 2.996, 23.652], [5.678, 5.806, 23.596], [7.052, 7.412, 18.588], [7.431, 1.85, 23.221], [0.614, 5.739, 19.535], [7.429, 8.568, 21.837], [2.179, 0.552, 23.59], [3.929, 1.846, 23.223], [3.155, 1.997, 14.925], [10.305, 0.427, 17.649], [9.982, 0.018, 15.07], [8.222, 3.867, 15.926], [10.489, 1.895, 14.157], [1.336, 4.849, 14.131], [2.991, 5.202, 16.636], [6.266, 4.655, 12.451], [7.04, 0.882, 19.587], [4.473, 5.77, 15.581], [2.646, 8.432, 18.554], [7.151, 0.409, 14.905], [4.106, 6.987, 17.987], [3.19, 1.268, 12.827], [1.319, 1.761, 15.567], [4.492, 10.209, 16.372], [4.605, 1.7, 16.31], [2.483, 4.034, 15.264], [1.385, 5.602, 17.565], [5.495, 4.795, 14.178], [9.044, 2.418, 15.15], [1.909, 1.724, 19.341], [3.971, 4.216, 17.906], [0.353, 3.603, 13.494]]}, "structure_after_r2SCAN": {"cell_angstrom": [10.5, 10.5, 29.0], "elements": "O O O O O O Si O O O O Si O Si O O O O O O Si Si O O O Si O O Si Si O O Si O O O Si Si O O O Si O Si O Si O O O O O Si Si Si O O Si Si O Si O Si O Si O O O Si O O O Si O Hf Hf O O Hf O Hf Hf O O Hf O O Hf O O O O O Hf Hf Hf O O O O O O Hf O Hf O O O Hf O Hf O Hf Hf Hf O O Hf O O O O O O Hf O O O O O O O O Hf O O O Hf Hf O O Hf Hf O O Ga Ga Ge Ga O Ge O Ga O O O O Ga O O O Ga O O O O", "tags": "011100101001001010101011100101000010110010110100011001110010010011011101122211221122222221111111222122221222111221111121211112221121122121222111111111111111111111111", "positions_angstrom": [[5.513, 0.102, 5.657], [9.505, 0.748, 9.955], [10.337, 6.741, 12.056], [6.158, 6.742, 10.342], [1.048, 9.253, 6.421], [4.401, 6.578, 8.546], [4.314, 3.635, 9.772], [0.268, 1.223, 5.616], [5.797, 1.041, 12.842], [9.171, 1.807, 7.602], [7.974, 6.078, 5.488], [4.681, 2.068, 12.383], [6.774, 4.021, 6.466], [9.333, 6.546, 8.23], [8.192, 0.34, 12.305], [2.059, 8.61, 8.734], [8.923, 8.864, 10.791], [5.366, 3.629, 8.548], [9.176, 6.523, 9.832], [2.837, 3.448, 9.108], [5.156, 7.663, 9.457], [8.251, 4.642, 6.267], [4.339, 4.964, 10.712], [6.74, 6.624, 14.723], [7.86, 7.035, 12.34], [6.03, 10.327, 8.671], [4.247, 4.987, 6.503], [6.834, 0.042, 10.091], [10.263, 1.562, 8.755], [2.574, 8.799, 10.25], [8.074, 7.434, 7.675], [4.642, 2.486, 6.249], [9.298, 1.867, 5.982], [9.106, 3.44, 5.545], [0.676, 0.729, 12.8], [2.879, 0.58, 6.156], [6.97, 0.047, 13.346], [1.3, 6.224, 11.567], [4.71, 0.629, 8.131], [7.489, 8.835, 5.561], [4.445, 3.168, 13.569], [4.408, 0.924, 6.541], [1.984, 7.587, 11.096], [1.887, 0.996, 11.828], [7.22, 0.104, 7.618], [5.53, 5.743, 11.509], [5.75, 8.758, 8.434], [9.016, 5.047, 7.656], [2.831, 7.26, 6.6], [1.774, 2.465, 11.175], [2.182, 10.271, 10.814], [1.318, 0.357, 6.537], [1.547, 7.996, 7.327], [1.484, 3.552, 10.013], [2.189, 5.526, 12.722], [1.202, 5.086, 10.407], [7.268, 7.373, 6.242], [4.265, 6.544, 6.924], [6.454, 9.021, 13.256], [5.257, 3.793, 6.935], [1.049, 0.831, 8.073], [6.605, 7.425, 13.309], [5.643, 7.14, 6.281], [7.098, 10.354, 6.006], [4.696, 2.428, 10.825], [4.179, 8.597, 10.361], [0.276, 7.023, 7.61], [8.362, 10.387, 10.742], [5.179, 6.85, 12.674], [0.193, 3.029, 9.239], [8.124, 0.929, 5.344], [9.036, 7.306, 11.258], [5.725, 1.767, 19.002], [0.518, 1.582, 23.152], [0.518, 6.837, 23.15], [5.771, 2.735, 23.573], [1.464, 8.297, 17.057], [5.833, 3.01, 17.311], [9.272, 7.987, 23.574], [9.269, 9.422, 22.046], [10.577, 0.768, 19.541], [9.531, 9.485, 19.913], [2.263, 7.985, 23.576], [7.518, 6.838, 23.155], [7.518, 0.333, 21.565], [4.017, 0.333, 21.563], [2.268, 4.171, 22.053], [5.768, 7.986, 23.582], [9.268, 5.544, 23.523], [5.77, 4.654, 19.958], [5.843, 9.932, 19.974], [2.269, 6.808, 19.641], [5.875, 6.796, 16.653], [1.178, 10.115, 16.11], [8.6, 8.493, 18.421], [9.2, 5.162, 16.354], [7.522, 3.059, 21.758], [4.018, 5.584, 21.568], [0.521, 5.576, 21.57], [5.653, 8.664, 16.263], [0.52, 3.05, 21.761], [4.018, 6.835, 23.154], [5.765, 0.295, 23.52], [2.267, 9.42, 22.045], [6.528, 3.64, 15.329], [0.518, 8.3, 21.752], [2.271, 5.543, 23.524], [5.77, 4.176, 22.049], [0.941, 6.226, 14.923], [3.712, 0.558, 19.502], [8.743, 1.538, 19.648], [5.768, 9.423, 22.051], [9.272, 4.173, 22.052], [7.564, 5.403, 19.343], [9.157, 8.295, 16.579], [9.318, 4.503, 19.87], [3.863, 5.374, 19.434], [9.823, 6.82, 18.681], [2.266, 2.732, 23.581], [3.109, 10.3, 15.193], [4.019, 3.058, 21.764], [2.43, 9.485, 19.934], [2.264, 4.278, 19.962], [10.439, 6.658, 16.549], [7.739, 2.332, 17.176], [9.267, 0.292, 23.518], [4.019, 8.306, 21.765], [0.518, 0.326, 21.567], [6.708, 4.898, 17.59], [7.62, 10.27, 17.989], [7.517, 5.585, 21.57], [3.64, 9.879, 17.854], [8.607, 0.59, 16.283], [9.268, 2.734, 23.578], [5.766, 5.544, 23.523], [7.067, 7.216, 18.581], [7.518, 1.589, 23.148], [0.684, 5.511, 19.457], [7.517, 8.307, 21.764], [2.267, 0.29, 23.517], [4.017, 1.585, 23.149], [3.252, 1.893, 14.876], [10.442, 0.298, 17.587], [10.101, -0.169, 15.038], [8.304, 3.694, 15.901], [10.583, 1.828, 14.129], [1.374, 4.776, 14.078], [3.052, 5.053, 16.567], [6.307, 4.653, 12.417], [7.121, 0.67, 19.537], [4.539, 5.635, 15.543], [2.716, 8.219, 18.478], [7.233, 0.293, 14.907], [4.154, 6.814, 17.935], [3.265, 1.22, 12.774], [1.421, 1.634, 15.514], [4.589, 10.077, 16.291], [4.687, 1.576, 16.264], [2.522, 3.922, 15.179], [1.434, 5.413, 17.496], [5.602, 4.702, 14.165], [9.161, 2.241, 15.172], [2.013, 1.505, 19.336], [4.041, 4.045, 17.819], [0.32, 3.569, 13.491]]}, "run_times": ["melt and quench of 2 cells with the learned potential PET-MAD, 64 runs (165 atoms): 2,608 to 5,691 s each on 4 vCPUs (AMD EPYC, Intel Xeon).", "r²SCAN relaxation, 128 runs (165 atoms): 103 to 816 s each on 16 vCPUs (AMD EPYC, Intel Xeon).", "HSE06 single point, 4 runs (165 atoms): 396 to 759 s each on 16 vCPUs (AMD EPYC)."]}